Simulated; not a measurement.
{"material": "amorphous SiO₂/largely crystalline HfO₂ with an oxide layer of 75% Mo and 25% P", "family": "dipole layers between amorphous silica and largely crystalline hafnia", "design": {"dopant": "Mo", "codopant": "P", "share": 25}, "added_cations_1e14_per_cm2": {"Mo": 5.44, "P": 1.81}, "method": "Learned potentials made this structure. NEP89 quenched the two films, and PET-MAD relaxed them, and then, with every mass set to 25 u, melted the middle of the stack at 5000 K, held it at 3200 K for 4.5 ps, cooled it to 1400 K in 9 ps and then to 100 K, and relaxed it. r²SCAN at 500 eV (PAW, Γ point, dipole correction) then relaxed it for up to 12 steps, towards 0.12 eV/Å. Atoms tagged 0 stayed where the potentials put them, and those tagged 2 moved as one body. The undoped stacks' and crystalline oxides' values were calculated beforehand in the DFT code, with the same PAW files. A threshold shift is the vacuum step of a blank, which is the same stack with a layer of HfO₂, less this stack's. In trials with P alone, no chain of bonds joined the silica to the hafnia in 3 of 16 cells. The shift of such a cell is that of two separate faces with the oxide between them, and not of a bonded gate stack.", "check_against_measurements": "This method missed its check: for six elements, differences between mean shifts were 0.32 V off, where 0.25 was allowed and predicting no change gives 0.44. That supports a large change's direction, and not its size. The other quantities are unchecked. No measured shift was compared for Mo. No measured shift was compared for P.", "limits": "There is no silicon channel, gate metal or fixed charge, and the layer was put at the interface by hand. The potentials have no explicit long-range electrostatics. PET-MAD's energies favour large dipoles more than r²SCAN's do, so it probably exaggerates differences between layers. The slab's free faces can set its gap. The melt's height is fixed by an assumed volume for each oxide, which the added thickness mostly repeats.", "note": "This is one small glass. Its step scatters from glass to glass by 0.6 to 1.2 V, depending on the layer, so only the mean of many is a prediction. A state's shares are as the DFT code divides it among the atoms, and another division would give other shares.", "zero_of_the_shifts": "The blank only adds HfO₂ to HfO₂, which should shift nothing, yet its vacuum step lies 0.26 ± 0.05 V from that of the stack with no layer, for an unknown cause. So the zero of these shifts is unsure by about that much, and those from the blank were mostly more negative than the measured ones. This layer's mean shift is negative from the blank and positive from the stack with no layer, so the calculation doesn't show which way it moves a threshold.", "r2SCAN": {"vacuum_step_hafnia_less_silica_eV": -1.178, "slab_gap_eV": 2.605, "highest_filled_state_shares": {"O": 0.95, "Si": 0.0, "Hf": 0.03, "Mo": 0.01, "P": 0.0}, "lowest_empty_state_shares": {"O": 0.37, "Si": 0.02, "Hf": 0.0, "Mo": 0.61, "P": 0.0}, "threshold_shift_V": -0.448, "largest_force_left_eV_per_angstrom": 0.088, "dopants": {"Mo": {"effective_coordination_number": 4.16, "oxygen_bond_angstrom": 1.814, "share_of_its_oxygens_on_Si": 0.14, "share_of_its_oxygens_on_Hf": 0.57}, "P": {"effective_coordination_number": 3.95, "oxygen_bond_angstrom": 1.541, "share_of_its_oxygens_on_Si": 0.0, "share_of_its_oxygens_on_Hf": 0.88}}, "Si_O_Si_bridges": 46, "oxygens_on_one_Si": 4, "O_O_bonds": 0}, "structure_from_the_learned_potentials": {"cell_angstrom": [10.5, 10.5, 31.0], "elements": "O Si O O O O O O O O O O O Si Si Si O O Si Si O O O O Si Si O Si Si O Si O Si O O O O Si O Si Si O O O Si O O O O O Si O O O O O O O Si O Si O Si O O Si Si Si Si O O O O Hf O O O Hf O O O Hf O O Hf O O Hf Hf O O Hf O O O O Hf O O O O Hf Hf O Hf O Hf Hf O Hf O O O Hf O O Hf O O Hf O O O Hf Hf O Hf O O O O Hf Hf O O Hf O O O O O Hf O O O O O Mo O O O O O P O O Mo O O Mo O O O Mo O Mo Mo O O O O P O O O", "tags": "1001100011101111001100100000111001101100011111010110100111100001110011001211212221112211222111111221212222212112122211212211211122122112211122211111111111111111111111111111111", "positions_angstrom": [[7.7, 9.049, 11.82], [8.002, 7.991, 6.18], [7.133, 3.147, 7.551], [8.005, 6.506, 9.621], [1.181, 6.408, 10.645], [8.863, 3.274, 5.643], [6.727, 7.056, 5.794], [1.797, 2.548, 8.63], [9.992, 7.544, 12.322], [4.487, 5.389, 13.018], [3.37, 7.831, 10.133], [3.029, 1.208, 6.716], [10.03, 10.137, 12.241], [6.299, 9.838, 12.002], [9.64, 3.522, 11.794], [3.224, 6.041, 13.818], [7.755, 9.486, 5.518], [6.931, 1.698, 5.294], [4.81, 4.799, 11.542], [4.656, 8.777, 14.42], [6.109, 5.636, 7.926], [7.339, 0.576, 7.655], [10.234, 3.513, 10.275], [2.779, 5.827, 8.532], [5.842, 5.8, 6.339], [6.678, 1.872, 8.421], [9.803, 2.257, 8.099], [6.895, 0.259, 6.096], [4.575, 8.816, 9.575], [1.765, 6.142, 13.121], [0.495, 6.276, 12.117], [10.271, 7.116, 8.311], [10.006, 3.238, 6.78], [1.93, 0.664, 12.626], [5.391, 3.28, 11.661], [5.298, 10.439, 6.098], [5.901, 5.602, 10.662], [6.744, 2.376, 11.501], [10.113, 4.796, 7.226], [2.876, 5.554, 6.932], [8.895, 7.682, 8.97], [7.058, 2.016, 9.952], [8.038, 3.257, 11.962], [5.228, 9.732, 10.763], [9.29, 8.846, 11.636], [10.374, 2.28, 12.552], [8.03, 8.326, 7.765], [3.398, 5.071, 10.801], [1.516, 6.285, 6.347], [5.717, 9.002, 13.251], [0.464, 0.9, 11.93], [4.183, 9.732, 8.264], [6.56, 0.939, 12.25], [0.881, 2.665, 6.131], [4.234, 6.1, 6.208], [9.434, 8.757, 10.031], [3.645, 7.552, 14.169], [2.609, 2.275, 14.866], [2.682, 6.331, 10.04], [3.01, 3.944, 6.739], [10.464, 6.344, 6.887], [6.355, 4.455, 5.524], [4.367, 0.51, 7.302], [10.063, 4.966, 12.367], [0.534, 1.046, 10.308], [6.414, 6.356, 9.338], [2.219, 2.569, 7.05], [7.271, 3.165, 5.938], [0.35, 2.335, 9.342], [5.752, 7.808, 9.161], [9.401, 7.14, 5.881], [5.075, 1.674, 8.204], [7.128, 8.709, 18.22], [9.147, 10.199, 25.278], [2.374, 9.996, 19.683], [0.38, 7.393, 22.031], [5.647, 8.736, 23.884], [9.189, 6.067, 21.6], [2.147, 0.959, 23.698], [2.148, 3.484, 23.886], [7.398, 0.993, 25.654], [7.393, 8.64, 20.374], [3.986, 7.746, 18.309], [7.41, 7.347, 22.054], [7.396, 7.617, 24.174], [3.895, 6.243, 25.645], [5.635, 9.706, 20.325], [2.906, 0.959, 18.19], [2.147, 10.201, 25.279], [3.898, 9.051, 25.705], [9.145, 0.953, 23.695], [5.539, 0.895, 21.492], [0.965, 8.006, 15.426], [7.493, 2.046, 22.028], [0.4, 2.109, 22.002], [7.515, 10.063, 21.809], [8.247, 0.051, 17.767], [3.897, 0.993, 25.649], [2.147, 8.734, 23.887], [6.038, 6.24, 17.299], [5.648, 6.21, 23.693], [2.152, 5.988, 21.592], [3.897, 2.368, 24.179], [9.147, 3.479, 23.889], [5.647, 4.952, 25.275], [7.394, 3.803, 25.704], [3.896, 7.62, 24.176], [0.37, 3.437, 20.41], [7.396, 9.051, 25.701], [3.912, 8.628, 20.326], [3.94, 7.352, 22.011], [0.398, 3.8, 25.704], [4.656, 10.127, 17.952], [5.648, 10.202, 25.278], [9.149, 8.73, 23.886], [0.394, 6.241, 25.654], [9.122, 0.71, 21.557], [3.745, 2.142, 22.094], [9.15, 6.203, 23.693], [2.205, 0.75, 21.509], [2.141, 6.208, 23.695], [3.898, 3.802, 25.704], [5.731, 2.989, 20.813], [0.418, 8.574, 20.175], [0.396, 7.614, 24.179], [0.33, 3.12, 15.979], [5.658, 6.045, 21.626], [9.151, 4.59, 20.197], [0.398, 9.05, 25.706], [7.396, 6.244, 25.646], [6.633, 0.321, 16.481], [2.147, 4.952, 25.277], [7.396, 2.366, 24.18], [0.426, 10.093, 21.508], [3.793, 10.074, 21.86], [0.397, 2.365, 24.178], [5.647, 3.485, 23.884], [9.003, 9.984, 19.647], [7.305, 4.863, 21.604], [4.46, 4.153, 18.917], [5.65, 0.959, 23.697], [9.147, 4.951, 25.278], [0.395, 0.991, 25.65], [1.382, 5.544, 17.187], [0.409, 4.902, 21.866], [9.373, 9.602, 16.411], [8.952, 1.866, 17.113], [1.889, 4.211, 16.322], [9.192, 7.45, 20.114], [0.045, 3.446, 18.354], [4.025, 4.829, 21.587], [3.857, 10.192, 14.37], [0.594, 0.301, 14.886], [5.635, 0.778, 17.564], [0.749, 1.147, 17.644], [2.01, 2.116, 19.902], [7.58, 3.393, 20.315], [5.765, 7.22, 20.029], [2.104, 7.426, 20.201], [5.578, 7.823, 17.556], [3.019, 5.032, 15.093], [5.388, 8.436, 15.816], [4.237, 1.483, 19.78], [2.274, 0.653, 14.491], [6.647, 1.079, 18.729], [3.794, 3.358, 20.219], [0.673, 9.298, 16.461], [9.038, 2.138, 20.086], [0.692, 8.622, 18.108], [2.632, 3.136, 17.444], [2.394, 10.26, 16.44], [10.362, 2.371, 17.31], [2.137, 4.494, 20.162], [7.09, 3.779, 18.772], [4.634, 1.844, 17.163]]}, "structure_after_r2SCAN": {"cell_angstrom": [10.5, 10.5, 31.0], "elements": "O Si O O O O O O O O O O O Si Si Si O O Si Si O O O O Si Si O Si Si O Si O Si O O O O Si O Si Si O O O Si O O O O O Si O O O O O O O Si O Si O Si O O Si Si Si Si O O O O Hf O O O Hf O O O Hf O O Hf O O Hf Hf O O Hf O O O O Hf O O O O Hf Hf O Hf O Hf Hf O Hf O O O Hf O O Hf O O Hf O O O Hf Hf O Hf O O O O Hf Hf O O Hf O O O O O Hf O O O O O Mo O O O O O P O O Mo O O Mo O O O Mo O Mo Mo O O O O P O O O", "tags": "1001100011101111001100100000111001101100011111010110100111100001110011001211212221112211222111111221212222212112122211212211211122122112211122211111111111111111111111111111111", "positions_angstrom": [[7.589, 9.094, 11.927], [8.002, 7.991, 6.18], [7.133, 3.147, 7.551], [8.002, 6.498, 9.608], [1.15, 6.486, 10.619], [8.863, 3.274, 5.643], [6.727, 7.056, 5.794], [1.797, 2.548, 8.63], [9.91, 7.606, 12.304], [4.452, 5.642, 13.006], [3.374, 7.849, 10.121], [3.029, 1.208, 6.716], [9.922, 10.211, 12.232], [6.22, 9.963, 12.078], [9.616, 3.623, 11.761], [3.199, 6.299, 13.823], [7.755, 9.486, 5.518], [6.931, 1.698, 5.294], [4.766, 4.924, 11.579], [4.496, 9.097, 14.586], [6.109, 5.636, 7.926], [7.339, 0.576, 7.655], [10.241, 3.572, 10.254], [2.779, 5.827, 8.532], [5.842, 5.8, 6.339], [6.678, 1.872, 8.421], [9.803, 2.257, 8.099], [6.895, 0.259, 6.096], [4.58, 8.842, 9.592], [1.747, 6.416, 13.104], [0.473, 6.392, 12.096], [10.271, 7.116, 8.311], [10.006, 3.238, 6.78], [1.797, 0.789, 12.734], [5.36, 3.41, 11.726], [5.298, 10.439, 6.098], [5.845, 5.686, 10.653], [6.707, 2.504, 11.496], [10.113, 4.796, 7.226], [2.876, 5.554, 6.932], [8.895, 7.682, 8.97], [7.004, 2.088, 9.955], [8.002, 3.413, 11.891], [5.184, 9.75, 10.817], [9.176, 8.908, 11.656], [10.256, 2.354, 12.545], [8.03, 8.326, 7.765], [3.341, 5.118, 10.839], [1.516, 6.285, 6.347], [5.574, 9.365, 13.429], [0.372, 0.973, 11.961], [4.183, 9.732, 8.264], [6.529, 1.065, 12.24], [0.881, 2.665, 6.131], [4.234, 6.1, 6.208], [9.315, 8.795, 10.047], [3.614, 7.786, 14.26], [2.363, 2.631, 14.892], [2.657, 6.365, 10.031], [3.01, 3.944, 6.739], [10.464, 6.344, 6.887], [6.355, 4.455, 5.524], [4.367, 0.51, 7.302], [10.116, 5.035, 12.362], [0.511, 1.099, 10.343], [6.406, 6.391, 9.326], [2.219, 2.569, 7.05], [7.271, 3.165, 5.938], [0.346, 2.366, 9.346], [5.773, 7.858, 9.157], [9.401, 7.14, 5.881], [5.075, 1.674, 8.204], [6.82, 9.383, 18.449], [8.798, 11.023, 25.468], [2.014, 10.755, 19.878], [0.033, 8.191, 22.226], [5.298, 9.56, 24.075], [8.834, 6.844, 21.788], [1.798, 1.783, 23.888], [1.799, 4.308, 24.076], [7.049, 1.817, 25.844], [7.062, 9.437, 20.587], [3.655, 8.341, 18.518], [7.056, 8.149, 22.248], [7.047, 8.441, 24.365], [3.547, 7.068, 25.836], [5.295, 10.483, 20.582], [2.578, 1.631, 18.357], [1.799, 11.025, 25.47], [3.549, 9.876, 25.896], [8.796, 1.777, 23.885], [5.191, 1.676, 21.698], [0.647, 8.523, 15.684], [7.148, 2.861, 22.215], [0.056, 2.935, 22.176], [7.194, 10.874, 22.013], [7.934, 0.689, 17.918], [3.549, 1.817, 25.84], [1.799, 9.558, 24.077], [5.794, 6.819, 17.661], [5.299, 7.034, 23.883], [1.814, 6.771, 21.786], [3.548, 3.192, 24.369], [8.798, 4.303, 24.08], [5.298, 5.777, 25.465], [7.045, 4.627, 25.895], [3.547, 8.444, 24.366], [0.009, 4.234, 20.555], [7.047, 9.875, 25.891], [3.564, 9.42, 20.498], [3.606, 8.151, 22.195], [0.05, 4.624, 25.895], [4.322, 10.749, 18.208], [5.299, 11.026, 25.468], [8.8, 9.554, 24.077], [0.046, 7.065, 25.845], [8.789, 1.521, 21.753], [3.395, 2.961, 22.272], [8.802, 7.027, 23.884], [1.857, 1.554, 21.706], [1.793, 7.032, 23.886], [3.549, 4.627, 25.894], [5.388, 3.744, 20.959], [0.07, 9.363, 20.402], [0.048, 8.438, 24.37], [0.045, 3.656, 16.094], [5.308, 6.862, 21.828], [8.796, 5.382, 20.365], [0.049, 9.874, 25.896], [7.048, 7.068, 25.836], [6.286, 0.89, 16.666], [1.798, 5.776, 25.468], [7.047, 3.19, 24.37], [0.087, 10.906, 21.715], [3.429, 10.868, 22.053], [0.049, 3.189, 24.369], [5.298, 4.31, 24.074], [8.684, 10.758, 19.839], [6.93, 5.659, 21.754], [4.06, 4.8, 19.02], [5.301, 1.784, 23.888], [8.798, 5.775, 25.468], [0.046, 1.815, 25.84], [1.236, 6.089, 17.052], [0.064, 5.703, 22.029], [9.08, 10.222, 16.6], [8.639, 2.52, 17.296], [1.668, 4.673, 16.292], [8.848, 8.234, 20.331], [-0.276, 4.143, 18.475], [3.718, 5.615, 21.701], [3.578, 10.438, 14.578], [0.348, 0.694, 14.969], [5.311, 1.376, 17.753], [0.43, 1.802, 17.853], [1.672, 2.905, 20.075], [7.219, 4.166, 20.505], [5.437, 8.016, 20.204], [1.764, 8.212, 20.423], [5.282, 8.395, 17.848], [2.937, 5.29, 15.078], [5.142, 8.885, 16.048], [3.872, 2.229, 19.976], [2.044, 0.981, 14.612], [6.325, 1.727, 18.889], [3.416, 4.117, 20.392], [0.37, 9.859, 16.664], [8.689, 2.928, 20.271], [0.363, 9.271, 18.339], [2.316, 3.675, 17.532], [2.075, 10.827, 16.656], [10.054, 3.022, 17.478], [1.795, 5.274, 20.34], [6.767, 4.479, 18.936], [4.318, 2.428, 17.31]]}, "run_times": ["melt and quench of 2 cells with the learned potential PET-MAD, 64 runs (175 atoms): 2,249 to 5,786 s each on 4 vCPUs (AMD EPYC, Intel Xeon).", "r²SCAN relaxation, 127 runs (175 atoms): 171 to 1,363 s each on 16 vCPUs (AMD EPYC, Intel Xeon).", "HSE06 single point, 3 runs (175 atoms): 626 to 751 s each on 16 vCPUs (AMD EPYC).", "r²SCAN relaxation (175 atoms): 1,046 s on 16 vCPUs (Intel Xeon)."]}